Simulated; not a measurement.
{"molecule": "SnHI", "what": "The cross section and rate for the ionisation of hydridoiodotin by electrons, with its polarisability, in the gas", "formula": "HISn", "about": "Each species is calculated as one molecule in vacuum, in its lowest form found. Molecules are chosen to fill series, and some have never been made.", "series": ["The ions of MHI, in the gas", "The ions of SnIX, in the gas", "The ions of SnHX, in the gas", "The ions of SnHₙI, in the gas", "The ions of SnH₂₋ₙIₙ, in the gas", "The ions of SnHIₙ, in the gas"], "method": {"structure": "The lowest form found of the neutral, a singlet, from starts that the learned potential OrbMol-v2 proposed. It was relaxed in ωB97X-D3(BJ), in PySCF.", "cross_section": "The binary-encounter-Bethe (BEB) model of Kim and Rudd (Phys. Rev. A 50, 3954), a formula with no fitted constant, on the binding and kinetic energies of Hartree–Fock orbitals from PySCF 2.15.1. Those are in def2-TZVP. The level with the largest share (92%) of the orbital that ωB97X-D3(BJ)'s ion lacks is moved to ωB97M-V's vertical ionisation energy, as is any that lies above that, and the others keep Hartree–Fock's energies, which are often too deep. The rates depend strongly on those levels, so they're rougher than the peak. It's the total over all the ions that a collision gives, but leaves out excitation followed by autoionisation. Orbitals of like energies are listed together. Atoms beyond Ne have that basis uncontracted, and SBKJC core potentials, after Huo and Kim (Chem. Phys. Lett. 319, 576). Ionisation from those cores is left out.", "on_G₀W₀'s_levels": "The same sum, on ωB97X-D3(BJ)'s orbitals in that basis, with their binding energies from PySCF's G₀W₀ (density-fitted, by analytic continuation), and with no level moved. Each estimates a band of the photoelectron spectrum, without spin–orbit coupling, though beyond about 20 eV a real band often breaks up into satellites. Levels that DFT puts deeper than 40 eV only keep DFT's energies, and are marked so. A level's make-up is Löwdin's, in the free atoms' orbitals.", "dipole_and_polarisability": "ωB97M-V without its VV10 term, in PySCF, with all electrons in x2c-TZVPPall and diffuse functions. The polarisability is the electronic part alone, from the dipole in small static fields."}, "checks_against_measurements": ["On 13 measured peak cross sections of main-group molecules (etchants, CO2 and halides of Si, Ga, Ge and Sn), BEB on Hartree–Fock's levels is off by a mean of 1.54 Å² (20.6%), and it misses the limits that were set beforehand (20% in values, 50% in their differences, and 85% of those with the right sign). Its mean signed error is -9.8%, and its largest is 3.71 Å². Its differences between related molecules are 38% off, and 10 of the 11 that are clearly not zero have the right sign. On those 13, BEB on G₀W₀'s levels is off by 22.7%, and misses the limits too. On 7 more (alcohols, oxides of nitrogen and C2H2), which are too few to judge, the two are off by 12.5% and 20.6%, or 16.1% and 19.5% with a rough value for SiMe4.", "The rates, and the cross sections away from the peak, aren't checked.", "On 240 measured photoelectron bands up to 20 eV, of 50 small closed-shell molecules with no metal (matched in order), G₀W₀ is off by a mean of 0.24 eV (1.6%) and at most 1.0 eV, which passes the limit of 3% that was set beforehand. On 58 measured first bands of closed shells, many with heavy atoms, G₀W₀ is off by a mean of 0.15 eV (1.3%) and at most 0.5 eV, which passes the limit of 3% that was set beforehand. Radicals' aren't checked.", "On 16 measured polarisabilities (of hydrides, halides, three metallocenes and OsO4), ωB97M-V is off by a mean of 0.31 Å³ (3.6%), which passes the limit of 6% that was set beforehand, as do its trends. It had no case like this one, so this counts as unchecked."], "vertical_ionisation_energy_eV": {"ωB97M-V": 8.83, "PBE0-D3(BJ)": 8.67, "r²SCAN-D4": 8.6, "B2GP-PLYP-D3(BJ)": 8.74, "CCSD(T)": 8.81}, "Hartree–Fock_orbitals_[binding_eV,kinetic_eV,electrons]": [[8.8, 11.8, 2, "moved to the ionisation energy"], [10.2, 12.1, 4], [11.6, 11.8, 2], [16.5, 8.7, 2], [24.0, 9.6, 2]], "BEB_cross_section_Å²": {"10 eV": 0.351, "12 eV": 1.73, "15 eV": 3.95, "20 eV": 6.67, "30 eV": 9.46, "50 eV": 10.6, "70 eV": 10.2, "100 eV": 9.11, "200 eV": 6.42, "500 eV": 3.44, "1000 eV": 2.01}, "its_peak": {"eV": 50, "Å²": 10.6}, "BEB_rate_coefficient_for_Maxwellian_electrons_m³_per_s": {"kT = 2 eV": {"value": 7.8e-16, "with_the_methods'_highest_and_lowest_ionisation_energies": [7.8e-16, 8.5e-16]}, "kT = 3 eV": {"value": 5.1e-15, "with_the_methods'_highest_and_lowest_ionisation_energies": [5.1e-15, 5.4e-15]}, "kT = 5 eV": {"value": 2.6e-14, "with_the_methods'_highest_and_lowest_ionisation_energies": [2.6e-14, 2.7e-14]}, "kT = 10 eV": {"value": 1e-13, "with_the_methods'_highest_and_lowest_ionisation_energies": [1e-13, 1.1e-13]}}, "on_G₀W₀'s_levels": {"G₀W₀_levels_[binding_eV,kinetic_eV,electrons,make-up]": [[8.8, 12.4, 2, "40% I 5p, 27% Sn 5p"], [9.9, 12.1, 4, "84% I 5p"], [11.1, 11.9, 2, "46% I 5p, 26% Sn 5p"], [15.5, 8.7, 2, "58% Sn 5s, 20% H 1s"], [20.9, 9.7, 2, "85% I 5s"]], "BEB_cross_section_Å²": {"10 eV": 0.361, "12 eV": 1.93, "15 eV": 4.23, "20 eV": 7.1, "30 eV": 10.1, "50 eV": 11.2, "70 eV": 10.7, "100 eV": 9.56, "200 eV": 6.72, "500 eV": 3.59, "1000 eV": 2.09}, "its_peak": {"eV": 48, "Å²": 11.2}, "BEB_rate_coefficient_for_Maxwellian_electrons_m³_per_s": {"kT = 2 eV": 8.5e-16, "kT = 3 eV": 5.5e-15, "kT = 5 eV": 2.8e-14, "kT = 10 eV": 1.1e-13}, "agreement": "Its first level, at 8.85 eV, is within 1% of ωB97M-V's vertical ionisation energy without its spin–orbit shift. Its peak is 6% above that on Hartree–Fock's levels, and its rate at kT = 3 eV is 8% above theirs."}, "in_ωB97M-V": {"dipole_moment_D": 2.31, "mean_polarisability_Å³": 12.2}, "atoms_in_ωB97X-D3(BJ)_Å": "Sn 0.000 0.000 0.000; H -1.420 -1.019 0.236; I 1.161 -1.776 -1.626", "run_times": ["ωB97X-D3(BJ) relaxations of a neutral species, with its vibrations, and its single points in four functionals and with spin–orbit coupling, and its ions at that structure, its Hartree–Fock orbitals and its dipole in small fields, in PySCF (3 atoms): 163 s on 4 vCPUs (AMD EPYC).", "ωB97X-D3(BJ) single points of a neutral and its cation, with the neutral's Hartree–Fock orbitals and G0W0 levels, in PySCF (3 atoms): 29 s on 4 vCPUs (AMD EPYC)."]}